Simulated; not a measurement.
{"formula": "MgS", "space_group": "P4_2/mnm", "property": "electric field gradients and quadrupole couplings", "method": {"name": "r²SCAN", "program": "dft", "known_error": "In our tests on 74 crystals, 83 quadrupole couplings of various elements lay typically 10% from the measured ones, and within 25% four times in five, though small ones can be far off."}, "notes": ["The gradients are for atoms at rest. Vzz is the tensor's principal value of largest size. A coupling is the size of eQVzz/h, for the isotope's tabulated quadrupole moment Q (Stone, IAEA, INDC(NDS)-0833, 2021).", "The remaining notes are on the crystal's structure and ground state.", "The gap in r²SCAN is typically 20 to 30% too narrow, by our tests."], "structure": {"cell": {"a": 6.824, "c": 4.064}, "sites": [["Mg", "4f", 0.1731, 0.1731, 0], ["S", "4g", 0.1885, 0.8115, 0]], "relaxed_in": "r²SCAN", "starting_structure": "a calculated one from the Alexandria database"}, "values": {"sites": {"Mg": {"Vzz_1e21_V_per_m2": 0.69, "asymmetry": 0.1, "Vzz_axis": "at right angles to c", "isotope": "25Mg", "quadrupole_coupling_size_MHz": 3.33, "highest_NQR_line_MHz": 0.996}, "S": {"Vzz_1e21_V_per_m2": -0.86, "asymmetry": 0.17, "isotope": "33S", "quadrupole_coupling_size_MHz": 1.44, "highest_NQR_line_MHz": 0.724}}}, "ground_state": {"method": "r²SCAN", "program": "dft", "energy_above_hull_meV_per_atom": 51, "magnetic_order": "none"}, "notes_on_the_results": {"notes": ["Among the atoms of Mg, Vzz lies along 2 different directions.", "The remaining notes are on the crystal's structure and ground state.", "The crystal lies 51 meV per atom above another structure of this formula, a measured one (COD 9008672) in space group Fm-3m."]}, "run_times": {"this_property": ["r²SCAN single point with electric field gradients (8 atoms, 192 k-points): 5 s on 4 vCPUs (AMD EPYC)."]}}